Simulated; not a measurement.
{"formula": "Ba3W2O9", "space_group": "R-3m", "property": "point defect", "of": {"defect": "O vacancy", "site": ["O", "18h", 0.1584, 0.8416, 0.5624]}, "method": {"name": "DD-RSH-CAM supercell at one k-point, with the atoms held where r²SCAN left them after a search in PBEsol, and corrected for its size", "program": "VASP 6.6.1, with our DFT code for the band gap and the permittivities, and pydefect 0.10.1 for the correction", "known_error": "Seven anion vacancies' levels were 0.2 eV from measured ones on average."}, "notes": ["Charges from +2 to 0 were calculated, in a supercell of 56 atoms whose images lie 9.6 Å apart. There, at one mean-value k-point, away from Γ, VASP relaxed six defect structures with PBEsol, and then, with r²SCAN, the best at each charge that the defect held. A relaxation stops, often at its first step in the second functional, once it is predicted to gain under 4 meV more in the first or 8 meV in the second, and that gain is counted. One that runs out of steps may have up to 50 meV left. The size correction (after Kumagai and Oba) uses a static permittivity taken as 20 to over 200 by axis. In our DFT code's perturbation theory with r²SCAN a polar vibration is imaginary, at 73i cm⁻¹, so the crystal has no static permittivity of its own, and that vibration is taken as real and very soft. Of two sites it is on the one that is lowest at a charge of +2, by 0.11 eV in PBEsol. Its other charges were started only there, and on another site its levels may differ.", "The remaining notes are on the crystal's structure and ground state.", "In a wide-gap oxide of Ti, V, Nb, Ta, Mo or W, the gap in r²SCAN is typically 0 to 15% below the measured edge of absorption, by our tests."], "caution": "Some of these results are doubtful; see the notes after them.", "structure": {"cell": {"a": 5.742, "c": 20.9}, "sites": [["Ba", "3a", 0, 0, 0], ["Ba", "6c", 0, 0, 0.2122], ["W", "6c", 0, 0, 0.3944], ["O", "9e", 0.5, 0, 0], ["O", "18h", 0.1584, 0.8416, 0.5624]], "relaxed_in": "r²SCAN", "starting_structure": "a calculated one from the Open Quantum Materials Database"}, "values": {"host_band_gap_eV": 5.22, "stable_charges": [2, 1, 0], "further_charges_may_be_stable": true, "transition_levels": [{"charges": "+2/+1", "above_valence_band_eV": 4.37, "below_conduction_band_eV": 0.85}, {"charges": "+1/0", "above_valence_band_eV": 4.65, "below_conduction_band_eV": 0.57}]}, "ground_state": {"method": "r²SCAN", "program": "our DFT code", "energy_above_hull_meV_per_atom": 0, "magnetic_order": "none"}, "notes_on_the_results": {"notes": ["By its imaginary polar vibration the perfect crystal would distort at 0 K, and these numbers are for the undistorted form.", "VASP then ran DD-RSH-CAM on four of the defect's structures and on the perfect cell, with the atoms held. Those are the states that were stable in r²SCAN or might become so, and the hybrid hasn't tested any other charge. The valence-band top is the perfect cell's highest level, moved by r²SCAN's step from its k-point to the true top, and the gap of 5.2 eV is DD-RSH-CAM's by our DFT code. These values leave out spin–orbit coupling, which narrows the ground state's gap by 0.07 eV. DD-RSH-CAM's share of exact exchange falls from 100% at short range to 22% at long range, which is the inverse of the crystal's electronic permittivity, and is half way between at 0.3 Å. Where a band edge is made of d levels whose shell isn't full, DD-RSH-CAM's gap can be far too wide: by 1 to 3 eV in the monoxides from MnO to NiO (Liu et al., 2020, J. Phys.: Condens. Matter 32, 015502). In our tests it is 0.7 eV too wide in TiO₂, whose shell is empty, and in LiCoO₂, whose cobalt has no moment, it is 6.5 eV where HSE06 gives 4.2.", "As the Fermi level rises through the gap, the defect's charge goes from +2 to +1, then 0. (+2/+1) lies 4.37 eV above the valence-band top and 0.85 eV below the conduction-band bottom. (+1/0) lies 4.65 eV above the valence-band top and 0.57 eV below the conduction-band bottom. No negative state was found to be stable in the gap.", "Counting from the valence-band top, the study from r²SCAN's energies, in HSE06's gap of 4.1 eV, has (+2/+1) at 3.46 eV; (+1/0) unsettled at 4.00 eV. That puts (+2/+1) 0.66 eV below HSE06's conduction-band bottom. That study's energy at a charge of +1 isn't plain r²SCAN's, whose self-interaction tends to spread a carrier. The trapped electron's energy is taken from its orbital, as calculated in the same structure without that carrier.", "At a charge of +2, its nearest W (at first 1.82 Å away) moves about 0.25 Å outwards. At a charge of +1, with one unpaired electron and 73% of the atoms' spin on one W, its nearest W (at first 1.82 Å away) moves about 0.2 Å outwards. At a charge of 0, its nearest W (at first 1.82 Å away) moves about 0.15 Å outwards.", "At a charge of +2, DD-RSH-CAM leaves a force of 0.9 eV/Å, net of any in the perfect cell, on an atom, so that state might gain up to some tenths of an eV by relaxing. With self-interaction taken out, the study in r²SCAN traps an electron 0.66 eV from the conduction-band bottom, at a charge of +1. Methods can differ by half an eV or more on such a carrier, even on one structure.", "No run was made at a negative charge, since the search stops where PBEsol shows no level of the defect's own for more electrons, so such a state isn't ruled out."]}, "run_times": {"this_property": ["Our DFT code, r²SCAN DFPT permittivity and Born charges with their ground state (14 atoms, 4×4×4 k-mesh, further k-points of its own for the field's response): 14 s on 16 vCPUs (AMD EPYC).", "Our DFT code, RPA@r²SCAN dielectric matrix at one q-point with its ground state (14 atoms, 4 k-points, 830 empty bands, 150 eV screening cutoff): 14 s on 16 vCPUs (Intel Xeon).", "Our DFT code, DD-RSH-CAM single point (14 atoms, 36 k-points): 25 s on 16 vCPUs (Intel Xeon).", "Our DFT code, DD-RSH-CAM's screened stand-in single point with band energies (14 atoms, 36 k-points, bands at 2 k-points): 1.9 min on 16 vCPUs (Intel Xeon).", "Our DFT code, r²SCAN single point (14 atoms, 4×4×4 k-mesh): 9 s on 4 vCPUs (Intel Xeon).", "Our DFT code, HSE06 single point with band energies (14 atoms, 36 k-points, bands at 2 k-points): 34 s on 16 vCPUs (Intel Xeon).", "Our DFT code, r²SCAN single point with band energies (14 atoms, 108 k-points, bands at 4 k-points): 11 s on 4 vCPUs (Intel Xeon).", "Our DFT code, r²SCAN DFPT Γ-point phonons, permittivity and Born charges with their ground state (14 atoms, 4×4×4 k-mesh, further k-points of its own for the field's response): 25 s on 16 vCPUs (AMD EPYC).", "pydefect, finite-size charge corrections, 13 runs: 2 to 7 s each on 4 vCPUs, summing to 33 s.", "Its runs, timed or not, include those on the perfect crystal, and the semilocal search for the defect's structures."]}}